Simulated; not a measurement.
{"formula": "CuSbSe2", "space_group": "Pnma", "property": "Mössbauer parameters", "of": {"nucleus": "121Sb"}, "method": {"name": "r²SCAN+rVV10", "program": "dft", "known_error": "In our tests its isomer shifts missed 16 measured ones by 0.5 mm/s on average, and its quadrupole couplings missed 83 measured ones of various elements, three of them Sb's, by 10% in the median."}, "notes": ["The parameters are for atoms at rest. Velocities are for the γ ray of 37.13 keV. The coupling is eQVzz, for the ground level's tabulated quadrupole moment Q of −543 mb (Stone, IAEA, INDC(NDS)-0833, 2021).", "The isomer shift is against InSb, from the density at the nucleus by a straight line that is fitted to the measured shifts of 16 sites. In our tests that line put InSb itself at +0.47 mm/s, and not at zero. How well it ranks similar crystals hasn't been tested.", "Spin–orbit coupling is left out, which can move the gradients at and beside Sb. In our tests it moved some heavy elements' by next to nothing, and Bi's in Bi₂Se₃ by over half.", "The remaining notes are on the crystal's structure and ground state.", "r²SCAN+rVV10 puts Cu's and Ag's filled d levels too high, so such a compound's gap is typically 0.6 to 1.1 eV too narrow, and can close."], "structure": {"cell": {"a": 6.347, "b": 3.969, "c": 14.923}, "sites": [["Cu", "4c", 0.2462, 0.25, 0.1716], ["Sb", "4c", 0.2749, 0.25, 0.9404], ["Se", "4c", 0.1213, 0.25, 0.3236], ["Se", "4c", 0.3756, 0.25, 0.5972]], "relaxed_in": "r²SCAN+rVV10", "starting_structure": "a calculated one from the Materials Project"}, "values": {"sites": {"Sb": {"isomer_shift_mm_per_s": -5.21, "quadrupole_coupling_mm_per_s": 8.94, "Vzz_1e21_V_per_m2": -20.4, "asymmetry": 0.13, "Vzz_axis": "at 29° to its shortest bond (to Se)"}}}, "ground_state": {"method": "r²SCAN+rVV10", "program": "dft", "energy_above_hull_meV_per_atom": 0, "magnetic_order": "none"}, "notes_on_the_results": {"notes": ["By Löwdin's projections, Sb's valence shell holds 1.87 s and 2.59 p electrons, of which the p orbital along the axis of Vzz holds 0.98 electrons, and the two across it 0.81 each on average. These counts move charge from anions to cations, so they compare only between sites with like neighbours, and to about 0.03 electron. In our tests an imbalance of under 0.2 electron followed the gradient poorly. In a few test crystals an s electron was worth about −19 mm/s of shift, and a p electron +1."]}, "run_times": {"this_property": ["r²SCAN+rVV10 single point with electric field gradients (16 atoms, 112 k-points): 14 s on 16 vCPUs (AMD EPYC).", "r²SCAN+rVV10 single point (16 atoms, 112 k-points): 22 s on 16 vCPUs (AMD EPYC).", "Together these used 9.6 vCPU-minutes."]}}